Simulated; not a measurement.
{"formula": "Ra3IrO6", "space_group": "C2/m", "property": "electric field gradients and quadrupole couplings", "method": {"name": "r²SCAN", "program": "dft", "known_error": "These runs use the DFT code's usual PAW data, as the ground state did."}, "notes": ["The gradients are for atoms at rest. Vzz is the tensor's principal value of largest size. A coupling is the size of eQVzz/h, for the isotope's tabulated quadrupole moment Q (Stone, IAEA, INDC(NDS)-0833, 2021). A site's number counts its element's sites in the structure's order.", "Spin–orbit coupling is left out, which can move the gradients at and beside Ir. In our tests it moved some heavy elements' by next to nothing, and Bi's in Bi₂Se₃ by over half.", "We haven't compared a gradient at Ra1 and Ra2 with measurement, so the known error doesn't cover it.", "The gradients are those of the magnetic state, whose order, uneven filling of the orbitals or slight distortion can give a site a gradient or an asymmetry that the structure's symmetry forbids. Where it makes a site's atoms differ, the largest is given. An NQR line leaves out the hyperfine field of that order, which would split it.", "The gradient at Ir depends on how its open d shell is filled, which spin–orbit coupling, left out here, can change. In our tests on four salts of Fe with nearly degenerate d orbitals, the splittings were mostly 1.6 to 3 times too large.", "The remaining notes are on the crystal's structure and ground state.", "Nearly all the compounds of Ra from which the hull is built are copies of like elements' compounds, so a missing competing phase is likelier than usual.", "With spin–orbit coupling a gap in r²SCAN is usually too narrow, so it needn't be nearer the real one than the gap without.", "The magnetic orders were compared without spin–orbit coupling, which is strong on Ir, and can change which is lowest.", "r²SCAN can choose the wrong magnetic order, or give one to a crystal that really has none."], "caution": "The crystal's structure or ground state is in some doubt; see the notes after the results.", "structure": {"cell": {"a": 10.723, "b": 6.188, "c": 6.48, "beta": 123.48}, "sites": [["Ra", "2a", 0, 0, 0], ["Ra", "4i", 0.2408, 0, 0.7281], ["Ir", "2d", 0, 0.5, 0.5], ["O", "4i", 0.2947, 0, 0.2165], ["O", "8j", 0.0492, 0.2787, 0.3439]], "relaxed_in": "r²SCAN", "starting_structure": "a guess, made by putting other elements into another crystal's structure, with its cell estimated from like compounds, by learned potentials and a fit to DFT's volumes"}, "values": {"sites": {"Ra1": {"Vzz_1e21_V_per_m2": -24.1, "asymmetry": 0.2}, "Ra2": {"Vzz_1e21_V_per_m2": 14.1, "asymmetry": 0.28}, "Ir": {"Vzz_1e21_V_per_m2": -2.1, "asymmetry": 0.19, "Vzz_axis": "towards a neighbouring O", "isotope": "191Ir", "quadrupole_coupling_size_MHz": 41.4, "highest_NQR_line_MHz": 20.8}, "O1": {"Vzz_1e21_V_per_m2": 6.65, "asymmetry": 0.17, "isotope": "17O", "quadrupole_coupling_size_MHz": 4.12, "highest_NQR_line_MHz": 1.23}, "O2": {"Vzz_1e21_V_per_m2": 6.68, "asymmetry": 0.2, "isotope": "17O", "quadrupole_coupling_size_MHz": 4.14, "highest_NQR_line_MHz": 1.23}}}, "ground_state": {"method": "r²SCAN", "program": "dft", "energy_above_hull_meV_per_atom": 0, "magnetic_order": "antiferromagnetic"}, "notes_on_the_results": {"notes": ["By Löwdin's projections in the DFT code, Ir's d orbitals hold 6.51 electrons, and dxy + dx²−y² − (dxz + dyz)/2 − dz² is −0.01, with z along the axis of Vzz. These counts move charge from anions to cations, so they compare only between sites with like neighbours, and to about 0.03 electron. A positive imbalance makes Vzz more positive, but uneven p orbitals, which aren't counted, often outweigh it.", "The gradient at Ir is less sure than the known error says.", "The remaining notes are on the crystal's structure and ground state.", "Without a U, the gap in r²SCAN of a compound with moments on an open d shell can be several times too narrow."]}, "run_times": {"this_property": ["r²SCAN single point with electric field gradients (20 atoms, 120 k-points, spin-polarised): 19 s on 16 vCPUs (Intel Xeon).", "r²SCAN single point (20 atoms, 120 k-points, spin-polarised): 57 s on 16 vCPUs (Intel Xeon).", "Together these used 20 vCPU-minutes."]}}